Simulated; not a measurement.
{"formula": "LaPS", "space_group": "Pnma", "property": "point defect", "of": {"defect": "Cl on S's site", "site": ["S", "4c", 0.0144, 0.25, 0.311]}, "method": {"name": "HSE06 supercell at one k-point, with the atoms held where r²SCAN left them after a search in PBEsol, and corrected for its size", "program": "VASP 6.6.1, with our DFT code for the band gap and the permittivities, and pydefect 0.10.1 for the correction", "known_error": "Twenty donors' levels were 0.13 eV from measured ones on average, but the eight deeper than 0.1 eV were 0.3 off and the worst 1.2."}, "notes": ["Charges from +1 to −1 were calculated, in a supercell of 96 atoms whose images lie 11.5 Å apart. There, at one mean-value k-point, away from Γ, VASP relaxed eleven defect structures with PBEsol, and then, with r²SCAN, the best at each charge that the defect held. A relaxation stops, often at its first step in the second functional, once it is predicted to gain under 4 meV more in the first or 8 meV in the second, and that gain is counted. One that runs out of steps may have up to 50 meV left. The size correction (after Kumagai and Oba) uses a static permittivity of 16.2 to 17.2 by axis. Of two sites it is on the one that is lowest at a charge of +1, by 0.14 eV in PBEsol. Its other charges were started only there, and on another site its levels may differ.", "Only the nearest neighbours are listed, so longer bonds may be left out.", "A shallow level's depth isn't the hybrid's own, since the model takes its mass and permittivity from the study in r²SCAN."], "caution": "Some of these results are doubtful; see the notes after them.", "values": {"host_band_gap_eV": 0.74, "stable_charges": [1, 0], "transition_levels": [{"charges": "+1/0", "above_valence_band_eV": 0.72, "below_conduction_band_eV": 0.02, "kind": "shallow donor"}]}, "structure": {"cell": {"a": 5.737, "b": 5.636, "c": 17.342}, "sites": [["La", "4c", 0.0163, 0.25, 0.1374], ["La", "4c", 0.483, 0.25, 0.8504], ["P", "8d", 0.1879, 0.0497, 0.503], ["S", "4c", 0.0144, 0.25, 0.311], ["S", "4c", 0.4876, 0.25, 0.6801]], "relaxed_in": "r²SCAN", "starting_structure": "a calculated one from the Materials Project"}, "ground_state": {"method": "r²SCAN", "program": "our DFT code", "energy_above_hull_meV_per_atom": 0, "magnetic_order": "none"}, "notes_on_the_results": {"notes": ["VASP then ran HSE06 on two of the defect's structures and on the perfect cell, with the atoms held. Those are the states that were stable in r²SCAN or might become so, and the hybrid hasn't tested any other charge. The valence-band top is the perfect cell's highest level, moved by r²SCAN's step from its k-point to the true top, and the gap of 0.7 eV is HSE06's by our DFT code.", "As the Fermi level rises through the gap, the defect's charge goes from +1 to 0. (+1/0) is shallow: no deeper state of its electron was found, and a hydrogen-like model with a calculated band mass of 0.36 free-electron masses binds it by roughly 0.017 eV. No negative state was found to be stable in the gap.", "Counting from the valence-band top, the study from r²SCAN's energies, in the same gap, has (+1/0) shallow, about 0.017 eV from the conduction-band bottom by a hydrogen-like model.", "At a charge of +1, it has 5 La at 2.96 to 3.17 Å and 4 S at 3.51 to 3.57 Å, where S had 5 La at 2.90 to 3.02 Å and 4 S at 3.56 to 3.62 Å.", "In HSE06 some of the charge is in a band at a charge of 0, so that state is left out.", "Much of the conduction-band bottom lies on La, whose 4f levels r²SCAN misplaces, so the defect's levels are less sure than usual. At a charge of −1 the extra electrons spread widely from each of the search's usual starting structures that settled in PBEsol, whose conduction band lies too low. So four distorted starting structures were relaxed again at a k-point where that band lies 0.52 eV higher. None gave a settled structure with those electrons localised in the gap. A DX centre isn't ruled out.", "These further numbers aren't settled. A state at a charge of 0 isn't counted, since some of the charge is in a band. If it is counted, then by HSE06's own states, at +1 and 0, (+1/0) lies 0.27 eV inside the conduction band. The energy of so spread an electron depends on the cell. At its one k-point, the perfect crystal's lowest empty level lies 0.43 eV above the conduction-band bottom, and the electron gains up to 0.06 eV by exchange with itself.", "The remaining notes are on the crystal's structure and ground state.", "Learned potentials relaxed some other structures of this formula and put them higher, and DFT didn't calculate them, so one may still be lower.", "In r²SCAN, a gap as narrow as this crystal's is often half the real one, or less."]}, "run_times": {"this_property": ["Our DFT code, r²SCAN single point (24 atoms, 18 k-points): 19 s on 4 vCPUs (AMD EPYC).", "Our DFT code, HSE06 single point with band energies (24 atoms, 18 k-points, bands at 5 k-points): 3.4 min on 32 vCPUs (AMD EPYC).", "Our DFT code, r²SCAN single point with band energies (24 atoms, 36 k-points, bands at 4 k-points): 34 s on 4 vCPUs (AMD EPYC).", "Our DFT code, r²SCAN DFPT Γ-point phonons, permittivity and Born charges with their ground state (24 atoms, 50 k-points, further k-points of its own for the field's response): 3.5 min on 16 vCPUs (AMD EPYC).", "pydefect, finite-size charge corrections, 21 runs: 2 to 6 s each on 4 vCPUs, summing to 60 s.", "Its runs, timed or not, include those on the perfect crystal, and the semilocal search for the defect's structures."]}}